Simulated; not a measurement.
{"formula": "ScZr2Fe", "space_group": "Pnma", "property": "relaxed structure and formation energy", "method": {"name": "r²SCAN", "program": "dft", "known_error": "On magnetic metals in our tests, it missed measured formation enthalpies by 0.08 eV per atom and volumes by 2% on average. Its competing phases and elements may have used any of our builds. Put on one zero, their energies agreed within 0.13 meV per atom in nine of ten, but about one magnetic run in fifty ended in another state."}, "notes": ["A learned potential took the relaxation's first steps, and DFT finished it. No distortion of lower symmetry was looked for, except any that an order of spins or orbitals brings, so the crystal may be unstable against one.", "The hull is built from a list of measured and predicted phases of these elements, in the same method. Most of those were relaxed by a learned potential and then loosely by DFT, which in a few left the potential's cell as it was.", "In our tests the cohesive energies of 22 transition metals missed by 0.4 eV per atom on average, and a compound carries its elements' errors in proportion.", "The states at the Fermi level are averaged over about 0.1 eV.", "The formation energy is relative to hcp Sc (ferromagnetic in r²SCAN, unlike the real metal; the moments lower that metal by about 40 meV per Sc atom), ω-Zr (lower in r²SCAN than its usual form) and ferromagnetic bcc Fe.", "Our list of phases has no other structure of this formula, so none was compared.", "r²SCAN puts the magnetic metals Cr, Fe and Co too low in energy beside many of their compounds, so one that has been made can seem unstable, most of all where that element is among its competing phases. In our tests, the formation energies of CoSb, Co₂P, Zr₂Co, HfCo₂, FeGe, FeSi and Cr₃Si lay about 0.1 to 0.2 eV per atom above measured ones, but those of Pt's alloys with Cr or Fe (CrPt₃, FePt, FePt₃ and Fe₃Pt) lay about as far below.", "r²SCAN can give a metal moments that are too large, or that the real one lacks, and can choose the wrong order."], "structure": {"cell": {"a": 6.359, "b": 8.871, "c": 5.797}, "sites": [["Sc", "4c", 0.0329, 0.25, 0.1323], ["Zr", "8d", 0.1772, 0.0617, 0.6768], ["Fe", "4c", 0.391, 0.25, 0.9345]], "relaxed_in": "r²SCAN", "before_relaxation": {"source": "a calculated one from the Alexandria database", "space_group": "Pnma", "cell": {"a": 6.354, "b": 8.874, "c": 5.735}, "sites": [["Sc", "4c", 0.0358, 0.25, 0.1362], ["Zr", "8d", 0.1737, 0.0611, 0.6742], ["Fe", "4c", 0.3884, 0.25, 0.9224]]}}, "values": {"formation_energy_eV_per_atom": 0.055, "energy_above_hull_meV_per_atom": 144, "cohesive_energy_eV_per_atom": 4.96, "band_gap_eV": 0.0, "states_at_fermi_level_per_eV_per_atom": 1.05, "unenhanced_sommerfeld_coefficient_mJ_per_K2_per_mol_of_atoms": 2.48, "density_g_per_cm3": 5.75, "volume_Å3_per_atom": 20.44, "magnetic_order": "antiferromagnetic", "kind_of_order_is_decided_in_this_method": true, "net_moment_μB_per_formula_unit": 0.0, "dimensions_of_bonding": 3, "is_polar": false, "nearest_neighbours_Å": {"Sc–Fe": 2.55, "Zr–Fe": 2.55}, "neighbours": {"Sc": "2 Fe at 2.55 and 2.67 Å (136° apart), 10 Zr (4 at 3.26, 4 at 3.33 and 2 at 3.69 Å) and 2 Sc at 3.46 Å [1 more Fe at 3.41 Å]", "Zr": "3 Fe (1 at 2.55, 1 at 2.62 and 1 at 3.13 Å, the nearest two 96° apart), 6 Zr at 3.23 to 3.34 Å and 5 Sc (2 at 3.26, 2 at 3.33 and 1 at 3.69 Å)", "Fe": "2 Sc at 2.55 and 2.67 Å and 6 Zr (2 at 2.55, 2 at 2.62 and 2 at 3.13 Å)"}, "shortest_distances_of_other_pairs_Å": {"Fe–Fe": 3.83}, "lowest_mixture_of_other_formulas": [{"formula": "ScZr8", "space_group": "P6/mmm", "share_of_atoms": 0.492, "formation_energy_eV_per_atom": -0.02, "structure_is_by_analogy": true}, {"formula": "ScZrFe4", "space_group": "F-43m", "share_of_atoms": 0.375, "formation_energy_eV_per_atom": -0.211, "structure_is_from": "the Materials Project"}, {"formula": "Sc", "share_of_atoms": 0.133}], "energy_above_that_mixture_meV_per_atom": 144}, "run_times": {"relaxation_and_ground_state": ["The learned potential PET-OMat, first guess at the structure, which DFT may not use (16 atoms): 10 s on 4 vCPUs (AMD EPYC).", "r²SCAN single point, 2 runs (16 atoms): 17 s (96 k-points, light settings) and 34 s (36 k-points, spin-polarised) on 4 vCPUs (Intel Xeon).", "r²SCAN single point, 28 runs (spin-polarised): from 11 s (16 atoms, 90 k-points, light settings) to 65 s (16 atoms, 294 k-points) on 16 vCPUs, summing to 15 min.", "r²SCAN relaxation, 4 runs (16 atoms, spin-polarised): from 32 s (96 k-points, 8 steps) to 88 s (96 k-points, 9 steps) on 16 vCPUs (AMD EPYC), summing to 4.2 min.", "r²SCAN single point with band energies (16 atoms, 294 k-points, bands at 143 k-points, spin-polarised): 95 s on 16 vCPUs (AMD EPYC).", "Together these used 5.6 vCPU-hours."]}}